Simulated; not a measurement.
{"formula": "K4TiO4", "space_group": "P-1", "property": "refractive index and optical absorption", "method": {"name": "r²SCAN by independent particles, moved to HSE06's gap, without excitons, local fields, phonons or spin–orbit coupling", "program": "dft", "known_error": "In our tests on 54 crystals with direct gaps over 1.2 eV, it missed the refractive index measured below the gap by 3% on average, while Abbe numbers were about a quarter too high, and absorption near the edge was often only half the measured."}, "notes": ["The onsets share the error of HSE06's gap. In our tests on 35 oxides of early transition metals to which it gave over 4 eV, HSE06's gap was always wider than the measured one, mostly an edge of absorption, by 1.0 eV on average.", "The remaining notes are on the crystal's structure and ground state.", "In a wide-gap oxide of Ti, V, Nb, Ta, Mo or W, the gap in r²SCAN is typically 0 to 15% below the measured edge of absorption, by our tests."], "caution": "The crystal's structure or ground state is in some doubt; see the notes after the results.", "values": {"refractive_index_at_long_wavelengths": 1.67, "electronic_permittivity": 2.8, "refractive_index_at_589_nm": 1.7, "refractive_index_at_589_nm_by_polarisation": {"at 32° from c": 1.69, "at 7° from b": 1.7, "at 27° from a": 1.71}, "birefringence_at_long_wavelengths": 0.02, "birefringence_at_589_nm": 0.021, "abbe_number": 36, "onset_of_direct_absorption_at_1_per_μm_eV": 5.52, "onset_above_band_gap_eV": 0.81, "onset_of_direct_absorption_at_10_per_μm_eV": 6.26, "direct_absorption_at_589_nm_per_μm": 0, "efficiency_of_an_ideal_solar_cell_0.5_μm_thick_by_direct_absorption_percent": 0.0}, "structure": {"cell": {"a": 6.372, "b": 6.436, "c": 9.471, "alpha": 72.39, "beta": 79.99, "gamma": 66.83}, "sites": [["K", "2i", 0.2198, 0.4632, 0.1217], ["K", "2i", 0.2479, 0.2679, 0.5329], ["K", "2i", 0.2488, 0.9202, 0.3403], ["K", "2i", 0.2782, 0.009, 0.9399], ["Ti", "2i", 0.271, 0.6561, 0.7473], ["O", "2i", 0.0462, 0.7887, 0.8769], ["O", "2i", 0.1224, 0.6688, 0.5945], ["O", "2i", 0.4453, 0.3564, 0.8433], ["O", "2i", 0.4522, 0.833, 0.69]], "relaxed_in": "r²SCAN", "starting_structure": "a calculated one from the Materials Project"}, "ground_state": {"method": "r²SCAN", "program": "dft", "energy_above_hull_meV_per_atom": 0, "magnetic_order": "none"}, "notes_on_the_results": {"notes": ["Every transition is moved up by 0.94 eV, which makes the least direct gap 4.76 eV, as in HSE06. The band gap in HSE06 is 4.71 eV, and without phonons nothing is absorbed between the two.", "The transition across r²SCAN's least direct gap, at Γ, is weak: its Kane energy 2|p|²/m is 0.01 eV, as a mean over polarisations. That is summed over the 2 transitions within about 0.03 eV of the lowest. The first transition at that point whose mean Kane energy is 1 eV or more lies 1.51 eV higher.", "Direct absorption that is under 1 per μm, but can still matter in a thick piece, begins at the least direct gap of 4.76 eV.", "The polarisations' onsets lie close together: their spread, from where one reaches 1 per μm to where all do, is 0.06 eV.", "Up to 12 eV, the mean ε₂, smoothed by 0.1 eV, has peaks of 4.3 at 6.8 eV, 3.6 at 7.4 eV and 4.4 at 8.5 eV.", "The remaining notes are on the crystal's structure and ground state.", "Learned potentials relaxed some other structures of this formula and put them higher, and DFT didn't calculate them, so one may still be lower."]}, "run_times": {"this_property": ["HSE06 single point with band energies (18 atoms, 18 k-points, bands at 6 k-points): 20 s on 16 vCPUs (Intel Xeon).", "r²SCAN single point with independent-particle optics (18 atoms, 60 k-points, 149 bands, k·p interpolation between the k-points): 32 s on 16 vCPUs (AMD EPYC).", "r²SCAN single point with independent-particle optics (18 atoms, 60 k-points, 1 k-point for the optics, 46 empty bands): 21 s on 16 vCPUs (Intel Xeon).", "Together these used 19 vCPU-minutes."]}}